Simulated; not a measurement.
{"formula": "Ac2AgP2O", "space_group": "C2/m", "property": "relaxed structure and formation energy", "method": {"name": "r²SCAN", "program": "dft", "known_error": "On compounds other than oxides and halides in our tests, it missed measured formation enthalpies by 0.06 eV per atom and volumes by 1.6% on average."}, "notes": ["The values with spin–orbit coupling rest on a further run, with no atom moved. All the others leave it out.", "The hull is built from a list of measured and predicted phases of these elements, in the same method. Most of those were relaxed by a learned potential and then loosely by DFT, which in a few left the potential's cell as it was.", "In our tests the cohesive energies of 22 transition metals missed by 0.4 eV per atom on average, and a compound carries its elements' errors in proportion.", "A label such as Ac1 counts that element's sites, in the structure's order.", "The formation energy is relative to fcc Ac, fcc Ag, black P (measured enthalpies usually start from red P or else from white P, which lies higher) and O₂ molecules.", "Our list of phases has no other structure of this formula, so none was compared.", "Actinium has no stable isotope, so this crystal is radioactive.", "r²SCAN puts Cu's and Ag's filled d levels too high, so such a compound's gap is typically 0.6 to 1.1 eV too narrow, and can close."], "caution": "Some of these results are doubtful; see the notes after them.", "structure": {"cell": {"a": 15.949, "b": 4.43, "c": 10.429, "beta": 131.02}, "sites": [["Ac", "4i", 0.1311, 0, 0.3087], ["Ac", "4i", 0.1726, 0, 0.7331], ["Ag", "4i", 0.4119, 0, 0.121], ["P", "4i", 0.1489, 0, 0.0255], ["P", "4i", 0.4575, 0, 0.5529], ["O", "4i", 0.2765, 0, 0.6283]], "relaxed_in": "r²SCAN", "before_relaxation": {"source": "a guess, made by putting other elements into a structure that a learned potential had relaxed, and scaling its cell", "space_group": "C2/m", "cell": {"a": 15.782, "b": 4.443, "c": 10.39, "beta": 130.72}, "sites": [["Ac", "4i", 0.1345, 0, 0.314], ["Ac", "4i", 0.1718, 0, 0.7326], ["Ag", "4i", 0.4118, 0, 0.122], ["P", "4i", 0.1541, 0, 0.0349], ["P", "4i", 0.4547, 0, 0.5511], ["O", "4i", 0.2772, 0, 0.6283]]}}, "values": {"formation_energy_eV_per_atom": -1.852, "energy_above_hull_meV_per_atom": 2, "cohesive_energy_eV_per_atom": 5.11, "band_gap_eV": 0.51, "gap_is_direct": false, "least_direct_gap_eV": 0.64, "density_g_per_cm3": 7.64, "volume_Å3_per_atom": 23.16, "magnetic_order": "none", "formation_energy_with_spin_orbit_eV_per_atom": -1.849, "band_gap_with_spin_orbit_eV": 0.51, "least_direct_gap_with_spin_orbit_eV": 0.64, "dimensions_of_bonding": 3, "is_polar": false, "nearest_neighbours_Å": {"P–P": 2.24, "Ac–O": 2.5, "Ag–P": 2.5}, "neighbours": {"Ac1": "3 O (2 at 2.50 and 1 at 2.52 Å), 4 P (1 at 3.15 and 3 at 3.42 Å) and 2 Ag at 3.46 Å [1 more P at 4.02 Å]", "Ac2": "1 O at 2.51 Å, 7 P at 3.15 to 3.43 Å and 3 Ag (1 at 3.27 and 2 at 3.42 Å)", "Ag": "3 P (2 at 2.50 and 1 at 2.57 Å) and 5 Ac (1 at 3.27, 2 at 3.42 and 2 at 3.46 Å) [AgP₃ trigonal plane]", "P1": "2 Ag at 2.50 Å (125° apart) and 5 Ac (3 at 3.15, 1 at 3.31 and 1 at 3.42 Å)", "P2": "1 P at 2.24 Å, 1 Ag at 2.57 Å (P–P–Ag 115°) and 6 Ac (2 at 3.16, 2 at 3.42 and 2 at 3.43 Å)", "O": "4 Ac (2 at 2.50, 1 at 2.51 and 1 at 2.52 Å)"}, "shortest_distances_of_other_pairs_Å": {"Ac–Ac": 3.92}, "lowest_mixture_of_other_formulas": [{"formula": "AcP", "space_group": "Fm-3m", "share_of_atoms": 0.583, "formation_energy_eV_per_atom": -1.75, "structure_is_by_analogy": true}, {"formula": "AcPO4", "space_group": "P2_1/c", "share_of_atoms": 0.25, "formation_energy_eV_per_atom": -3.333, "structure_is_by_analogy": true}, {"formula": "Ag", "share_of_atoms": 0.167}], "energy_above_that_mixture_meV_per_atom": 2}, "notes_on_the_results": {"notes": ["DFT reaches this structure both by itself and after a learned potential has taken the relaxation's first steps. No distortion of lower symmetry was looked for, except any that an order of spins or orbitals brings, so the crystal may be unstable against one.", "With a gap as narrow as this crystal's, r²SCAN can put the wrong valley lowest, as it does in Ge.", "Through its 4 P and 3 O, Ac1 shares faces with 2 Ac, edges with 7 Ac and 2 Ag, and corners with 7 Ac and 2 Ag. Through its 7 P and 1 O, Ac2 shares faces with 5 Ac, edges with 6 Ac and 3 Ag, and corners with 7 Ac and 4 Ag. Through its 3 P, Ag shares edges with 5 Ac, and corners with 6 Ac and 2 Ag (Ag–P–Ag 125°).", "No moments survive from a start with parallel spins.", "The band gap is indirect, from Γ to a point near k = (0.54, 0, −0.41). At their nearest, the two edges' k-points lie 0.26 Å⁻¹ apart. The least direct gap lies at a point near k = (0.45, 0, −0.33). Here k is in the reciprocal axes of the conventional cell."]}, "run_times": {"relaxation_and_ground_state": ["The learned potential PET-MAD, first guess at the structure, which DFT may not use (12 atoms): 8 s on 4 vCPUs (Intel Xeon).", "r²SCAN single point, 4 runs (12 atoms): from 27 s (40 k-points) to 43 s (135 k-points) on 4 vCPUs (Intel Xeon), summing to 2.5 min.", "r²SCAN single point, 2 runs (12 atoms, 192 k-points): 15 to 19 s each on 16 vCPUs (Intel Xeon).", "r²SCAN relaxation, 2 runs (12 atoms): 63 s (40 k-points, 8 steps) and 90 s (81 k-points, 10 steps) on 16 vCPUs (Intel Xeon).", "r²SCAN single point with band energies, 2 runs (12 atoms, 81 k-points): 17 s (bands at 45 k-points) and 25 s (bands at 148 k-points) on 16 vCPUs (Intel Xeon).", "r²SCAN single point with band energies (12 atoms, 81 k-points, bands at 30 k-points): 45 s on 4 vCPUs (Intel Xeon).", "r²SCAN+SOC single point with band energies (12 atoms, 40 k-points, bands at 13 k-points): 82 s on 16 vCPUs (Intel Xeon).", "Together these used 97 vCPU-minutes."]}}